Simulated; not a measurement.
{"formula": "SbAsTe3", "space_group": "C2/m", "property": "lattice thermal conductivity", "of": {"temperature_K": 300}, "method": {"name": "the phonons' Boltzmann equation with three-phonon, four-phonon and isotope scattering, and wave-like tunnelling between branches, on forces from r²SCAN+rVV10", "program": "The DFT code, phono3py 4.13 and FourPhonon 1.3, with our own scripts for the force constants", "known_error": "In our test of r²SCAN+rVV10 near 300 K on 14 crystals of layers or chains, and none of molecules, it was typically a factor of 1.4 from the measured value, and mostly too high."}, "notes": ["The crystal is taken as perfectly ordered, and any mixing of its elements on one kind of site, as in a solid solution, would usually lower the conductivity, and greatly if their masses differ widely.", "The conductivity is a mean over directions, for the perfect lattice as it is at 0 K, whether or not that survives to this temperature.", "The force constants were fitted to the forces in 142 randomly displaced supercells, with Born charges found by perturbation theory with r²SCAN.", "Across weak bonds the value is the least sure: in three layered crystals, other random supercells moved it by 11 to 24%, and the ratio of the best direction to the worst by up to 37%.", "The strongest bonds set the cubic forces' share, which says little of a loosely held atom.", "The carriers' medians are weighted by the heat that each mode carries, and that of the free path needn't be the product of the other two. These medians follow whichever modes still carry the heat, so more scattering can raise them.", "The carriers' speed along a direction is only its part that way, and the figures that name no direction are of the mean.", "Branches are counted from the lowest at each wavevector.", "The phonons' mesh has 1,050 wavevectors, and a listed mode's share of the heat is that of all its equivalent wavevectors together. The modes nearest Γ also stand for the longer waves that the mesh misses, so their shares, and those of the lowest frequencies, depend on the mesh.", "Tunnelling between branches is in the conductivity, and is left out of the shares of the heat and of the medians.", "An element's sites are numbered in the order in which the structure lists them.", "Wavevectors q are in the reciprocal axes of the conventional cell.", "The values leave out spin–orbit coupling.", "The remaining notes are on the crystal's structure and ground state.", "The ground state's two gaps alone don't show whether spin–orbit coupling has inverted the bands.", "Without spin–orbit coupling, a narrow gap in r²SCAN+rVV10 of a compound of Sb, Te, Hg or Tl can be too wide as well as too narrow.", "With spin–orbit coupling a gap in r²SCAN+rVV10 is usually too narrow, unless the bands are inverted, so it needn't be nearer the real one than the gap without."], "values": {"conductivity_W_per_m_K": 1.2, "conductivity_by_axis_W_per_m_K": {"a": 0.66, "b": 1.8, "c": 1.1}, "principal_conductivities_W_per_m_K": [0.62, 1.1, 1.8], "isotopically_pure_conductivity_W_per_m_K": 1.2, "conductivity_in_100_nm_grains_W_per_m_K": 0.94, "conductivity_by_axis_within_one_100_nm_grain_W_per_m_K": {"a": 0.49, "b": 1.5, "c": 0.87}, "frequency_below_which_heat_is_carried_in_100_nm_grains_cm-1": {"50%": 34, "90%": 99}, "percent_of_heat_by_the_lowest_three_branches_in_100_nm_grains": 60, "lattice_thermal_diffusivity_mm2_per_s": 0.91, "isochoric_heat_capacity_MJ_per_m3_K": 1.29, "heat_carriers": {"median_free_path_nm": 15, "median_speed_km_per_s": 1.4, "median_lifetime_ps": 11, "percent_of_heat_capacity_that_carries_half_the_heat": 1.6}, "heat_carriers_along_the_best_direction": {"median_speed_km_per_s": 1.2, "median_lifetime_ps": 8.5, "percent_of_heat_capacity_that_carries_half_the_heat": 1.7}, "heat_carriers_along_the_worst_direction": {"median_speed_km_per_s": 1.0, "median_lifetime_ps": 19, "percent_of_heat_capacity_that_carries_half_the_heat": 0.3}, "frequency_below_which_heat_is_carried_cm-1": {"50%": 27, "90%": 87}, "percent_of_heat_by_frequency_cm-1": {"0 to 20": 32, "20 to 40": 37, "40 to 60": 14, "60 to 80": 7, "80 to 100": 3, "100 to 120": 3, "120 to 140": 3, "over 140": 2}, "percent_of_heat_by_branch": {"1": 27, "2": 20, "3": 21, "4": 5, "5": 3, "6": 2, "7 to 30": 22}, "modes_that_carry_the_most_heat": [{"branch": 3, "at": "q = (0, 1/15, 0)", "equivalent_wavevectors": 2, "frequency_cm-1": 18, "speed_km_per_s": 3.3, "lifetime_ps": 38, "percent_of_heat": 2.1}, {"branch": 3, "at": "q = (1/5, 1/15, 0)", "equivalent_wavevectors": 4, "frequency_cm-1": 20, "speed_km_per_s": 3.1, "lifetime_ps": 26, "percent_of_heat": 2.1}, {"branch": 3, "at": "q = (0, 0, 1/7)", "equivalent_wavevectors": 2, "frequency_cm-1": 12, "speed_km_per_s": 2.5, "lifetime_ps": 54, "percent_of_heat": 1.5}, {"branch": 3, "at": "q = (1/5, 0, 0)", "equivalent_wavevectors": 2, "frequency_cm-1": 11, "speed_km_per_s": 2.5, "lifetime_ps": 52, "percent_of_heat": 1.3}, {"branch": 3, "at": "q = (1/5, 1/15, −1/7)", "equivalent_wavevectors": 4, "frequency_cm-1": 22, "speed_km_per_s": 3.0, "lifetime_ps": 20, "percent_of_heat": 1.2}, {"branch": 2, "at": "q = (0, 1/15, 1/7)", "equivalent_wavevectors": 4, "frequency_cm-1": 11, "speed_km_per_s": 1.7, "lifetime_ps": 53, "percent_of_heat": 1.2}, {"branch": 3, "at": "q = (0, 1/15, 1/7)", "equivalent_wavevectors": 4, "frequency_cm-1": 24, "speed_km_per_s": 3.2, "lifetime_ps": 14, "percent_of_heat": 1.2}, {"branch": 2, "at": "q = (1/5, 0, 0)", "equivalent_wavevectors": 2, "frequency_cm-1": 7, "speed_km_per_s": 1.7, "lifetime_ps": 100, "percent_of_heat": 1.2}], "heat_capacity_weighted_anharmonic_linewidth_percent_of_frequency": 3.6, "cubic_forces_at_classical_thermal_displacements_percent_of_harmonic": 21, "four_phonon_percent_of_heat_carrying_phonons_scattering": 9, "tunnelling_percent_of_conductivity": 12}, "structure": {"cell": {"a": 14.746, "b": 4.151, "c": 10.344, "beta": 96.66}, "sites": [["Sb", "4i", 0.1984, 0, 0.1413], ["As", "4i", 0.3795, 0, 0.5556], ["Te", "4i", 0.0323, 0, 0.3021], ["Te", "4i", 0.2201, 0, 0.6518], ["Te", "4i", 0.381, 0, 0.0456]], "relaxed_in": "r²SCAN+rVV10", "starting_structure": "a calculated one, made by putting other elements into a structure from the Materials Project or the Crystallography Open Database and relaxing it with the learned potential PET-OMat"}, "ground_state": {"method": "r²SCAN+rVV10", "program": "dft", "energy_above_hull_meV_per_atom": 16, "magnetic_order": "none"}, "notes_on_the_results": {"notes": ["The direction of the lowest principal value lies 11° from the normal to b and c.", "The conductivity would be 10% higher without four-phonon scattering, and 1% lower in the relaxation-time approximation.", "Our own correction for the longest sound waves, which phono3py's mesh samples poorly, gives 9% of the conductivity.", "The grains' walls are taken to scatter every phonon. The conductivity in grains includes 0.14 W/(m K) of tunnelling, which was calculated again with the walls' scattering added to the modes' widths. The values by axis within one grain include tunnelling.", "Tunnelling isn't calculated again for the mean values without four-phonon scattering and with one isotope of each element, but is held at 0.14 W/(m K).", "By the fitted force constants, the lowest optical mode at Γ is 38 cm⁻¹, with 64% of its kinetic energy on Te (30% on Te2 and 18% on Te1), 19% on As and 17% on Sb; and the lowest mode of the waves that double the cell, at the zone-boundary point q = (1, 0, 0), is 18 cm⁻¹, moving the atoms mostly along b, with 57% of its kinetic energy on Te (20% on Te2 and 19% on Te1), 25% on Sb and 17% on As. Under 40 cm⁻¹ the fit can be off by tens of cm⁻¹, and can hide a weak instability. A mode can be low because its atoms are heavy, so these shares needn't show which atom is held most loosely.", "A separate calculation of its harmonic spectrum, by frozen waves, found no imaginary mode at its own wavevectors.", "The remaining notes are on the crystal's structure and ground state.", "Another structure of this formula, one from Alexandria in space group Pnma, lies 6 meV per atom below the crystal."]}, "run_times": {"this_property": ["Drawing of randomly displaced supercells: 2 s on 4 vCPUs (Intel Xeon).", "r²SCAN+rVV10 single point, 49 runs: from 15 s (30 atoms, 24 k-points) to 2.6 min (50 atoms, 40 k-points) on 16 vCPUs, summing to 31 min.", "r²SCAN+rVV10 single point, 25 runs: from 3 s (50 atoms, 2×2×2 k-mesh) to 4 s (50 atoms, 24 k-points) on one H100 GPU, summing to 87 s.", "r²SCAN+rVV10 single point, 72 runs: from 39 s (30 atoms, 24 k-points) to 6.2 min (40 atoms, 18 k-points) on 4 vCPUs, summing to 2.4 h.", "r²SCAN DFPT permittivity and Born charges with their ground state (10 atoms, 120 k-points, further k-points of its own for the field's response): 16 min on 4 vCPUs (AMD EPYC).", "phono3py and FourPhonon, phonon Boltzmann transport with three-phonon scattering and randomly sampled four-phonon processes, after a fit of force constants to given forces (10 atoms, 1,050 three-phonon q-points): 9.4 min on 16 vCPUs (AMD EPYC).", "Together these used 21 vCPU-hours and 87 s of an H100."]}}